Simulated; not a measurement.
{"formula": "ScPdGe", "space_group": "P-62m", "property": "dilute substitutional solute", "of": {"solute": "Ga"}, "method": {"name": "r²SCAN supercell, relaxed in a fixed cell and corrected for its strain", "program": "dft", "known_error": "In pure non-magnetic metals, plain r²SCAN missed 22 measured heats of solution by 0.13 eV on average and up to 0.5, 32 changes of volume by 0.6 Å³ and up to 3.8, with transition metals' the worst, and 18 bindings with a vacancy by 0.07 eV and up to 0.2, and all three heats at saturation were 0.3 to 0.7 eV too high; no compound was checked."}, "notes": ["One atom of Ga took the place of one of Ge or Pd or Sc in a supercell of 54 atoms that repeats every 10.4 Å, and the atoms were relaxed in the fixed cell. Each of four unlike sites was calculated.", "An element's sites are numbered in the order in which the structure lists them."], "caution": "The crystal's structure or ground state is in some doubt; see the notes after the results.", "values": {"replaces": "Ge", "site": ["Ge", "1a", 0, 0, 0], "heat_of_solution_from_its_element_eV": -1.2, "chemical_potential_of_the_replaced_atom_for_that_heat_from_its_element_eV": -1.11, "heat_of_solution_at_saturation_eV": -0.34, "change_of_volume_Å3_per_solute_atom": -0.2}, "structure": {"cell": {"a": 6.71, "c": 3.945}, "sites": [["Sc", "3f", 0.4231, 0, 0], ["Pd", "3g", 0.7515, 0, 0.5], ["Ge", "1a", 0, 0, 0], ["Ge", "2d", "1/3", "2/3", 0.5]], "relaxed_in": "r²SCAN", "starting_structure": "a calculated one from the Materials Project"}, "ground_state": {"method": "r²SCAN", "program": "dft", "energy_above_hull_meV_per_atom": 0, "magnetic_order": "none"}, "notes_on_the_results": {"notes": ["Its heat of solution on Ge1 is −1.20 eV, counted from α-Ga (space group Cmce), so dissolving it gives off heat. That is for the growth of the host that favours the solute most, with a chemical potential, counted from the element at 0 K, of −1.11 eV for Ge, in equilibrium with solid ScPd from the Materials Project. The heat would be −0.54 eV on Ge2, −0.44 eV on Pd and 0.69 eV on Sc, in the growth that favours each. So those differences needn't be site preferences. The Ga prefers the site of Ge1 to that of Pd by 0.88 eV where the host is grown poorest in Ge, the site of Ge1 to that of Pd by 0.26 eV where it is poorest in Pd, and the site of Pd to that of Ge1 by 0.05 eV where it is poorest in Sc. At saturation the heat on Ge1 is −0.34 eV, with chemical potentials, counted from the elements at 0 K, of −0.50 eV for Ga and −0.74 eV for Ge, in equilibrium with solid ScPdGa from the Materials Project. With little or no cost even then, it may dissolve far beyond the dilute limit, or form a compound that isn't listed.", "With the Ga on Ge1, relaxing moves the nearest atoms: 6 Pd by 0.01 Å inwards; 3 Sc by 0.02 Å outwards. The Ga stays on the site, and as nearest neighbours has 6 Pd at 2.58 Å and 3 Sc at 2.86 Å. By the cell's stress and the host's bulk modulus, each atom of Ga would hardly change the crystal's volume, by −0.2 Å³. This state has no moments, and no run started with one on the solute.", "On Ge2 the Ga would change the volume by +0.5 Å³, and has 3 Pd at 2.59 Å and 6 Sc at 2.82 Å. On Pd it would change the volume by +2.0 Å³, and has 4 Ge at 2.61 to 2.65 Å, 2 Pd at 2.76 Å and 2 Sc at 3.08 Å. On Sc it would change the volume by −1.6 Å³, and has 6 Pd at 2.66 to 3.51 Å, 5 Ge at 2.79 Å and 4 Sc at 3.20 to 3.51 Å.", "No site between the atoms was calculated. Each cell was relaxed again after the Ga had been pushed 0.3 Å off its place, so that no symmetry could hold it. That gained no more than 0.02 eV. A lower form may still have been missed. Zero-point motion and the entropy of vibrations are left out.", "The remaining notes are on the crystal's structure and ground state.", "Learned potentials relaxed some other structures of this formula and put them higher, and DFT didn't calculate them, so one may still be lower."]}, "run_times": {"this_property": ["Choice of a supercell: 3 s on 16 vCPUs (AMD EPYC).", "r²SCAN single point, 11 runs: from 40 s (9 atoms, 1,050 k-points) to 3.1 min (54 atoms, 175 k-points) on 16 vCPUs (AMD EPYC), summing to 16 min.", "r²SCAN relaxation in a fixed cell, 12 runs (54 atoms, 3×3×3 k-mesh): from 30 s (4 steps) to 1.8 min (5 steps) on 16 vCPUs (AMD EPYC), summing to 14 min.", "Together these used 8.0 vCPU-hours.", "Its runs, timed or not, include those on the perfect crystal, but not any shared ones behind its elements' energies and its competing phases."]}}